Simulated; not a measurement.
{"formula": "SnSb2Te4", "space_group": "R-3m", "property": "orbital make-up of the electronic states", "method": {"name": "r²SCAN+rVV10, with Löwdin's projections of the states", "program": "our DFT code", "known_error": "In our tests on 61 crystals, our DFT code and VASP agreed within 0.05 eV on a centre and 1 point on a share nine times in ten, but another choice of orbitals often changes a share by 10 to 60% of itself, and typically moves a centre by 0.1 eV, or by 0.3 for an early metal's d and 0.7 for a metal's p."}, "notes": ["Our DFT code projects the states on free atoms' orbitals, made orthogonal by Löwdin's method, and our own script averages over energy, so counts and shares are approximate.", "A shell's centre is the mean energy of the middle 80% of its filled states, over all its element's atoms, and its marks are the means around their 10% and 90% points. Its count includes its share of the bonds, so a formally empty shell has one too.", "Energies are from the valence-band top, and states are counted down to −17 eV. A shell may have gaps between its marks, so its centre is a mean and needn't be a level. Weight in a distant band can pull a mark far out, and the centre too.", "The shares of the highest filled and the lowest empty state are means over any states that are degenerate with them. Those within 0.3 eV can differ, since a flatter band nearby can outweigh that state.", "The rest of the states lies in shells that aren't named, such as most elements' outer s, or in no orbital, as between the atoms.", "These states are calculated without spin–orbit coupling, which would split Sb 5p, Sn 5p and Te 5p, and could mix or swap the make-up of the band edges.", "The remaining notes are on the crystal's structure and ground state.", "Without spin–orbit coupling, a narrow gap in r²SCAN+rVV10 of a compound of Sb, Te, Hg or Tl can be too wide as well as too narrow.", "With spin–orbit coupling a gap in r²SCAN+rVV10 is usually too narrow, so it needn't be nearer the real one than the gap without."], "structure": {"cell": {"a": 4.337, "c": 41.914}, "sites": [["Sn", "3a", 0, 0, 0], ["Sb", "6c", 0, 0, 0.4254], ["Te", "6c", 0, 0, 0.1317], ["Te", "6c", 0, 0, 0.2884]], "relaxed_in": "r²SCAN+rVV10", "starting_structure": "a calculated one from the Materials Project"}, "values": {"filled_shells": {"Sn 5s": {"electrons_per_atom": 1.9, "centre_eV": -6.38, "lower_mark_eV": -9.8, "upper_mark_eV": -0.9}, "Sn 5p": {"electrons_per_atom": 2.0, "centre_eV": null, "lower_mark_eV": null, "upper_mark_eV": -1.7}, "Sb 5s": {"electrons_per_atom": 1.9, "centre_eV": -9.23, "lower_mark_eV": -12.7, "upper_mark_eV": -2.4}, "Sb 5p": {"electrons_per_atom": 2.8, "centre_eV": null, "lower_mark_eV": null, "upper_mark_eV": -2.1}, "Te 5s": {"electrons_per_atom": 1.8, "centre_eV": -11.48, "lower_mark_eV": -12.8, "upper_mark_eV": -7.2}, "Te 5p": {"electrons_per_atom": 4.3, "centre_eV": -2.98, "lower_mark_eV": -6.3, "upper_mark_eV": -1.0}}, "shares_within_0.3_eV_of_the_valence_band_top_percent": {"Te 5p": 68, "Sn 5s": 10, "Sb 5s": 9, "Sb 5p": 6, "Te 5s": 2, "Sn 5p": 2, "the rest": 3}, "shares_within_0.3_eV_of_the_conduction_band_bottom_percent": {"Sb 5p": 49, "Te 5p": 21, "Sn 5p": 18, "Te 5s": 8, "Sb 5s": 1, "the rest": 4}, "shares_of_the_highest_filled_state_percent": {"Te 5p": 72, "Sb 5s": 15, "Sn 5s": 6, "Sb 5p": 2, "Te 5s": 1, "the rest": 5}, "shares_of_the_lowest_empty_state_percent": {"Sb 5p": 56, "Sn 5p": 20, "Te 5s": 12, "Te 5p": 9, "the rest": 3}}, "ground_state": {"method": "r²SCAN+rVV10", "program": "our DFT code", "energy_above_hull_meV_per_atom": 1, "magnetic_order": "none"}, "notes_on_the_results": {"notes": ["Part of Sn 5p lies far down, among the s bands, which pull its lower mark down to −11.2 eV, and can pull its centre too, which comes out at −4.10 eV, so neither is given as a value.", "Part of Sb 5p lies far down, among the s bands, which pull its lower mark down to −9.4 eV, and can pull its centre too, which comes out at −4.14 eV, so neither is given as a value."]}, "run_times": {"this_property": ["Our DFT code, r²SCAN+rVV10 single point with density of states (7 atoms, 8×8×8 k-mesh, 15×15×15 k-mesh for the density of states): 51 s on 16 vCPUs (Intel Xeon)."]}}